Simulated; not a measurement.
{"formula": "TlAg2CoF8", "space_group": "P2/m", "property": "relaxed structure and formation energy", "method": {"name": "r²SCAN+U (U = 2.3 eV on Co)", "program": "our DFT code", "known_error": "On oxides and halides with a U in our tests, it missed measured formation enthalpies by 0.03 eV per atom and volumes by 1% on average. Its competing phases and elements may have used any of our builds. Put on one zero, their energies agreed within 0.13 meV per atom in nine of ten, but about one magnetic run in fifty ended in another state."}, "notes": ["A learned potential took the relaxation's first steps, and DFT finished it. No distortion of lower symmetry was looked for, except any that an order of spins or orbitals brings, so the crystal may be unstable against one.", "The values with spin–orbit coupling rest on a further run, with no atom moved and the spins started along c. All the others leave it out. In our tests on six compounds, our DFT code and VASP differed by 0.01 eV per atom on average in the coupling's effect on the formation energy.", "The hull is built from a list of measured and predicted phases of these elements, in the same method. Most of those were relaxed by a learned potential and then loosely by DFT, which in a few left the potential's cell as it was.", "The energies of the metals with a U, and of O₂, F₂ and Cl₂, each have a shift that is fitted to measured formation enthalpies.", "In our tests on fluorides of Cr and Co, the method favoured the metal's higher valence by about 0.2 eV per metal atom, which bears on the energy above the hull.", "A label such as F1 counts that element's sites, in the structure's order.", "The formation energy is relative to hcp Tl, fcc Ag, Co's fitted energy and F₂'s fitted energy.", "Our list of phases has no other structure of this formula, so none was compared.", "Its gap is called direct or indirect in the zone of the magnetic cell, which is twice as large as the crystal's primitive cell and folds its bands.", "In our tests on five chlorides and bromides, the gap in r²SCAN with a U was up to 1.5 eV too narrow. We have tested no fluoride, whose gap may be several eV too narrow.", "r²SCAN+U can choose the wrong magnetic order, or give one to a crystal that really has none."], "caution": "Some of these results are doubtful; see the notes after them.", "values": {"formation_energy_eV_per_atom": -1.777, "energy_above_hull_meV_per_atom": 34, "band_gap_eV": 0.89, "gap_is_direct": false, "least_direct_gap_eV": 0.9, "density_g_per_cm3": 5.81, "volume_Å3_per_atom": 15.02, "magnetic_order": "antiferromagnetic", "kind_of_order_is_decided_in_this_method": true, "net_moment_μB_per_formula_unit": 0.0, "formation_energy_with_spin_orbit_eV_per_atom": -1.764, "band_gap_with_spin_orbit_eV": 0.84, "dimensions_of_bonding": 3, "is_polar": false, "nearest_neighbours_Å": {"Co–F": 1.83, "Tl–F": 2.1, "Ag–F": 2.4}, "neighbours": {"Tl": "6 F (2 at 2.10 and 4 at 2.25 Å) [TlF₆ octahedron, angles 72 to 108°]", "Ag": "6 F (2 at 2.40 and 4 at 2.41 Å) and 1 Ag at 3.02 Å [AgF₆ octahedron, angles 82 to 102°]", "Co": "6 F (2 at 1.83 and 4 at 2.00 Å) [CoF₆ octahedron, angles 82 to 98°]", "F1": "1 Tl at 2.10 Å and 2 Ag at 2.41 Å", "F2": "1 Co at 1.83 Å and 2 Ag at 2.40 Å", "F3": "1 Co at 2.00 Å, 1 Tl at 2.25 Å and 1 Ag at 2.41 Å"}, "shortest_distances_of_other_pairs_Å": {"Tl–Co": 3.33, "Ag–Co": 3.95}, "lowest_mixture_of_other_formulas": [{"formula": "AgCoF4", "space_group": "P2_1/c", "share_of_atoms": 0.5, "formation_energy_eV_per_atom": -1.86, "structure_is_by_analogy": true}, {"formula": "TlAg2F5", "space_group": "Pnma", "share_of_atoms": 0.333, "formation_energy_eV_per_atom": -1.63, "structure_is_from": "Alexandria"}, {"formula": "TlF3", "space_group": "Pnma", "share_of_atoms": 0.167, "formation_energy_eV_per_atom": -2.022, "structure_is_from": "the Materials Project"}], "energy_above_that_mixture_meV_per_atom": 34}, "structure": {"cell": {"a": 5.081, "b": 6.66, "c": 5.326, "beta": 91.05}, "sites": [["Tl", "1a", 0, 0, 0], ["Ag", "2l", 0.5, 0.2729, 0.5], ["Co", "1b", 0, 0.5, 0], ["F", "2m", 0.3193, 0, 0.2567], ["F", "2n", 0.2871, 0.5, 0.2118], ["F", "4o", 0.1532, 0.2742, 0.8027]], "relaxed_in": "r²SCAN+U (U = 2.3 eV on Co)", "before_relaxation": {"source": "a calculated one from the Alexandria database", "space_group": "P2/m", "cell": {"a": 5.224, "b": 6.762, "c": 5.402, "beta": 90.99}, "sites": [["Tl", "1a", 0, 0, 0], ["Ag", "2l", 0.5, 0.2711, 0.5], ["Co", "1b", 0, 0.5, 0], ["F", "2m", 0.2899, 0, 0.2849], ["F", "2n", 0.2506, 0.5, 0.2455], ["F", "4o", 0.1786, 0.2748, 0.8264]]}}, "notes_on_the_results": {"notes": ["Through its 6 F, Tl shares edges with 2 Co, and corners with 8 Ag. Through its 6 F, Ag shares edges with 2 Ag, and corners with 4 Tl and 4 Co. Through its 6 F, Co shares edges with 2 Tl, and corners with 8 Ag.", "Occupations of the d shells' natural orbitals, out of 1 for each spin, with U = 2.3 eV on Co: Co, majority 1.00 × 3, 0.99 × 2 and minority 1.00, 0.33, 0.19, 0.16, 0.12.", "The electrons with a U may settle in several states, and this is the lowest that a search found in this cell."]}, "run_times": {"relaxation_and_ground_state": ["The learned potential PET-OMat, first guess at the structure, which DFT may not use (12 atoms): 9 s on 4 vCPUs (AMD EPYC).", "Our DFT code, r²SCAN+U single point, 11 runs: from 17 s (12 atoms, 72 k-points, light settings) to 43 s (12 atoms, 60 k-points, spin-polarised) on 4 vCPUs, summing to 4.8 min.", "Our DFT code, r²SCAN+U single point, 11 runs (spin-polarised): from 6 s (24 atoms, 32 k-points, light settings) to 44 s (24 atoms, 112 k-points) on 16 vCPUs, summing to 2.8 min.", "Our DFT code, r²SCAN+U search for the lowest filling of the orbitals, 2 runs (spin-polarised, light settings): 41 s (24 atoms, 8 k-points) and 48 s (12 atoms, 16 k-points) on 4 vCPUs.", "Our DFT code, r²SCAN+U relaxation, 2 runs (12 atoms, 96 k-points): 24 s (10 steps) and 53 s (spin-polarised, 12 steps) on 16 vCPUs (Intel Xeon).", "Our DFT code, r²SCAN+U single point with band energies, 3 runs (24 atoms, spin-polarised): from 23 s (112 k-points, bands at 78 k-points) to 53 s (112 k-points, bands at 130 k-points) on 16 vCPUs, summing to 1.8 min.", "Our DFT code, r²SCAN+U+SOC single point with band energies (24 atoms, 32 k-points, bands at 10 k-points): 25 s on 16 vCPUs (AMD EPYC).", "Together these used 2.1 vCPU-hours."]}}